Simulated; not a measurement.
{"formula": "Na2GdIO6", "space_group": "P2_1/c", "property": "Mössbauer parameters", "of": {"nucleus": "155Gd"}, "method": {"name": "r²SCAN", "program": "dft", "known_error": "In our tests its isomer shifts missed 17 measured ones by 0.02 mm/s on average, of a range of 0.7."}, "notes": ["The parameters are for atoms at rest. Velocities are for the γ ray of 86.5 keV. The coupling is eQVzz, for the ground level's tabulated quadrupole moment Q of +1270 mb (Stone, IAEA, INDC(NDS)-0833, 2021).", "The isomer shift is against a source in SmPd₃, from the density at the nucleus by a straight line that is fitted to the measured shifts of 17 sites. Thirteen of those sites are in closely related silicides, and none is in an oxide. In our tests on three metals, Vzz was 0.4 to 1.6 times the measured one.", "Spin–orbit coupling is left out, which can move the gradients at and beside Gd and I. In our tests it moved some heavy elements' by next to nothing, and Bi's in Bi₂Se₃ by over half.", "The gradients are those of the magnetic state, whose order, uneven filling of the orbitals or slight distortion can give a site a gradient or an asymmetry that the structure's symmetry forbids.", "Where the asymmetry is near 1, the signs and Vzz's axis say little.", "The remaining notes are on the crystal's structure and ground state.", "The gap in r²SCAN is typically 20 to 30% too narrow, by our tests.", "r²SCAN can choose the wrong magnetic order, or give one to a crystal that really has none."], "caution": "The crystal's structure or ground state is in some doubt; see the notes after the results.", "structure": {"cell": {"a": 5.602, "b": 5.728, "c": 9.764, "beta": 124.84}, "sites": [["Na", "4e", 0.2578, 0.0396, 0.7486], ["Gd", "2a", 0, 0, 0], ["I", "2d", 0.5, 0, 0.5], ["O", "4e", 0.1829, 0.0329, 0.276], ["O", "4e", 0.2731, 0.6818, 0.0446], ["O", "4e", 0.3787, 0.2295, 0.0532]], "relaxed_in": "r²SCAN", "starting_structure": "a guess, made by putting other elements into another crystal's structure, and relaxing or resizing it with learned potentials"}, "values": {"sites": {"Gd": {"isomer_shift_mm_per_s": 0.52, "quadrupole_coupling_mm_per_s": 1.99, "Vzz_1e21_V_per_m2": 4.53, "asymmetry": 0.95, "Vzz_axis": "at 73° to its shortest bond (to O)"}}}, "ground_state": {"method": "r²SCAN", "program": "dft", "energy_above_hull_meV_per_atom": 0, "magnetic_order": "antiferromagnetic", "kind_of_order_is_decided_in_this_method": false}, "notes_on_the_results": {"notes": ["No hyperfine field is given, since in our tests at Eu and Gd its contact part was 3 to 8 times the whole measured field.", "The remaining notes are on the crystal's structure and ground state.", "The magnetic order is undecided, since the lowest states are too close to rank with confidence.", "The gap depends on the order: in r²SCAN and on the same k-points, another state, with a net moment of 7.0 μB per formula unit, has a gap that is 0.16 eV narrower."]}, "run_times": {"this_property": ["r²SCAN single point with electric field gradients (20 atoms, 150 k-points, spin-polarised): 1.9 min on 16 vCPUs (Intel Xeon)."]}}